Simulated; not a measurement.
{"formula": "Sm2O3", "space_group": "Ia-3", "property": "dielectric response", "method": {"name": "r²SCAN perturbation theory, at 0 K", "program": "our DFT code", "known_error": "In our tests against measurements, in r²SCAN, electronic permittivities of main-group and closed-shell compounds were typically 4% too high (65 crystals), and static ones under 20 were 4% off (85, mostly measured at room temperature); in oxides with 4f in the core, three electronic ones were within 7% and four static ones under 30 were 1 to 22% off."}, "notes": ["The indices and the reflectance, at normal incidence, hold well below the gap and above the vibrations, and the polarisability is by Clausius and Mossotti's relation.", "Tensors have x along a and y in the plane of a and b, and a Born tensor is that of the atom at its site's listed position, with a row for each direction of the field. An element's sites are numbered in the structure's order.", "The listed frequencies are harmonic, at Γ and transverse, with each degenerate set given once. Stability away from Γ wasn't calculated.", "The remaining notes are on the crystal's structure and ground state.", "Sm is calculated as trivalent, with its 4f electrons held in the core, so their moment and levels are left out. Its PAW file is pslibrary's, regenerated with an added f projector that was set by agreement with VASP.", "Sm's empty 4f level may really lie below the conduction band, and narrow the gap.", "The gap in r²SCAN is usually too narrow, unless a real 4f level lies inside it."], "values": {"static_permittivity": 13.8, "electronic_permittivity": 3.92, "ionic_permittivity": 9.92, "refractive_index": 1.98, "principal_refractive_indices": [1.981, 1.981, 1.981], "birefringence": 0.0, "reflectance_below_the_gap": 0.108, "electronic_polarisability_Å3_per_formula_unit": 9.62, "static_permittivity_tensor": [[13.8, 0, 0], [0, 13.8, 0], [0, 0, 13.8]], "electronic_permittivity_tensor": [[3.92, 0, 0], [0, 3.92, 0], [0, 0, 3.92]], "born_charges_e": [{"site": "Sm1", "mean": 3.96, "tensor": [[3.96, -0.52, -0.5], [-0.5, 3.96, -0.52], [-0.52, -0.5, 3.96]]}, {"site": "Sm2", "mean": 3.76, "tensor": [[3.58, 0, 0], [0, 3.67, 0.36], [0, 0.4, 4.03]]}, {"site": "O", "mean": -2.54, "tensor": [[-2.46, 0, 0.25], [0.05, -2.37, -0.27], [0.21, -0.17, -2.8]]}], "infrared_active_frequencies_cm-1": [86, 115, 125, 133, 146, 183, 223, 263, 292, 307, 327, 340, 379, 426, 450, 534], "permittivity_that_each_adds": [0.06, 0.0, 0.05, 0.12, 0.01, 0.05, 0.0, 5.28, 0.8, 0.69, 0.23, 2.28, 0.18, 0.06, 0.01, 0.1], "other_optical_frequencies_cm-1": [79, 95, 96, 100, 119, 138, 148, 174, 179, 183, 185, 284, 297, 301, 312, 324, 335, 348, 365, 371, 371, 374, 395, 412, 419, 442, 483, 511, 543, 551, 560, 566], "highest_polar_longitudinal_frequency_cm-1": 582}, "measured": ["The measured highest Raman-active phonon that isn't an LO mode is 554 cm⁻¹, at room temperature, by Raman scattering, on a powder (Abrashev et al., Journal of Applied Physics, 2014).", "A measured frequency includes anharmonicity, which a harmonic one leaves out, and a mode that the measurement doesn't see can lie higher.", "Measured on Sm2O3 (cubic, Ia-3): static permittivity 10 (thin film)."], "structure": {"cell": {"a": 10.933}, "sites": [["Sm", "8a", 0, 0, 0], ["Sm", "24d", 0.2814, 0, 0.25], ["O", "48e", 0.0998, 0.1408, 0.6289]], "relaxed_in": "r²SCAN", "starting_structure": "a calculated one from the Materials Project"}, "ground_state": {"method": "r²SCAN", "program": "our DFT code", "energy_above_hull_meV_per_atom": 0, "magnetic_order_without_4f_moments": "none"}, "notes_on_the_results": {"notes": ["Of the 9.92 that the ions add to the mean permittivity, 5.28 comes from the vibration at 263 cm⁻¹ (kinetic energy 88% O and 12% Sm), 2.28 from that at 340 cm⁻¹ (94% O) and 0.80 from that at 292 cm⁻¹ (92% O). The lowest vibration that adds 0.1 or more is at 133 cm⁻¹ (98% Sm), and adds 0.12. The polar vibrations' mean frequency, weighted by what each adds and taken over inverse squares, is 277 cm⁻¹. That leaves out those under 125 cm⁻¹, which together add only 0.06.", "The lowest optical vibration's kinetic energy is 96% Sm, and the highest one's 98% O.", "The structure's symmetry forbids piezoelectricity."]}, "run_times": {"this_property": ["Our DFT code, r²SCAN DFPT Γ-point phonons, permittivity and Born charges with their ground state (40 atoms, 3×3×3 k-mesh): 37 min on 16 vCPUs (Intel Xeon)."]}}